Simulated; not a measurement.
{"formula": "BaAu2SnSeS3", "space_group": "P1", "property": "orbital make-up of the electronic states", "method": {"name": "r²SCAN+rVV10, with Löwdin's projections of the states", "program": "our DFT code", "known_error": "In our tests on 61 crystals, our DFT code and VASP agreed within 0.05 eV on a centre and 1 point on a share nine times in ten, but another choice of orbitals often changes a share by 10 to 60% of itself, and typically moves a centre by 0.1 eV, or by 0.3 for an early metal's d and 0.7 for a metal's p."}, "notes": ["Our DFT code projects the states on free atoms' orbitals, made orthogonal by Löwdin's method, and our own script averages over energy, so counts and shares are approximate.", "A shell's centre is the mean energy of the middle 80% of its filled states, over all its element's atoms, and its marks are the means around their 10% and 90% points. Its count includes its share of the bonds, so a formally empty shell has one too.", "Energies are from the valence-band top, and states are counted down to −12 eV, or −17 for Ba 5p, Sn 5s, Sn 5p, Se 4p and S 3p. A shell may have gaps between its marks, so its centre is a mean and needn't be a level. Weight in a distant band can pull a mark far out, and the centre too.", "The shares of the highest filled and the lowest empty state are means over any states that are degenerate with them. Those within 0.3 eV can differ, since a flatter band nearby can outweigh that state.", "The rest of the states lies in shells that aren't named, such as most elements' outer s, or in no orbital, as between the atoms. Most metals' empty p shells aren't projected on, so their neighbours' counts and shares take in part of that weight.", "The empty d shell of Ba is projected on for the shares, and not for the counts.", "The d shell of Ba is wide enough to take in part of the neighbours' states, so its weight in the filled states can be too high.", "These states are calculated without spin–orbit coupling, which would split Au 5d, Ba 5p, Se 4p and Sn 5p."], "caution": "The crystal's structure or ground state is in some doubt; see the notes after the results.", "values": {"filled_shells": {"Ba 5p": {"electrons_per_atom": 6.0, "centre_eV": -13.38, "lower_mark_eV": -14.0, "upper_mark_eV": -12.9}, "Au 5d": {"electrons_per_atom": 9.6, "centre_eV": -3.54, "lower_mark_eV": -5.3, "upper_mark_eV": -1.8}, "Sn 5s": {"electrons_per_atom": 1.2, "centre_eV": -9.03, "lower_mark_eV": -14.5, "upper_mark_eV": -5.3}, "Sn 5p": {"electrons_per_atom": 2.0, "centre_eV": null, "lower_mark_eV": null, "upper_mark_eV": -2.5}, "Se 4p": {"electrons_per_atom": 4.7, "centre_eV": -3.17, "lower_mark_eV": -6.0, "upper_mark_eV": -1.4}, "S 3p": {"electrons_per_atom": 4.8, "centre_eV": -3.44, "lower_mark_eV": -6.2, "upper_mark_eV": -1.5}}, "shares_within_0.3_eV_of_the_valence_band_top_percent": {"Au 5d": 29, "S 3p": 27, "Se 4p": 11, "Sn 5p": 2, "Ba 5d": 1, "the rest": 30}, "shares_within_0.3_eV_of_the_conduction_band_bottom_percent": {"S 3p": 21, "Sn 5s": 17, "Ba 5d": 16, "Se 4p": 8, "Au 5d": 6, "the rest": 32}, "shares_of_the_highest_filled_state_percent": {"Au 5d": 28, "S 3p": 26, "Se 4p": 10, "Sn 5p": 1, "the rest": 34}, "shares_of_the_lowest_empty_state_percent": {"Ba 5d": 21, "S 3p": 15, "Sn 5s": 13, "Se 4p": 7, "Au 5d": 6, "the rest": 38}}, "structure": {"cell": {"a": 6.552, "b": 6.53, "c": 6.57, "alpha": 119.42, "beta": 102.71, "gamma": 105.9}, "sites": [["Ba", "1a", 0, 0, 0], ["Au", "1a", 0.3228, 0.504, 0.8239], ["Au", "1a", 0.6934, 0.4989, 0.1655], ["Sn", "1a", 0.5023, 0.0072, 0.497], ["Se", "1a", 0.5038, 0.6004, 0.4594], ["S", "1a", 0.1531, 0.0456, 0.5383], ["S", "1a", 0.496, 0.9617, 0.1053], ["S", "1a", 0.8568, 0.3851, 0.8709]], "relaxed_in": "r²SCAN+rVV10", "starting_structure": "a calculated one from the Open Quantum Materials Database"}, "ground_state": {"method": "r²SCAN+rVV10", "program": "our DFT code", "energy_above_hull_meV_per_atom": 32, "magnetic_order": "none"}, "notes_on_the_results": {"notes": ["Part of Sn 5p lies far down, among the s bands, which pull its lower mark down to −13.8 eV, and can pull its centre too, which comes out at −6.52 eV, so neither is given as a value.", "The highest energy at which Ba 5p holds most of the states is −13.00 eV, with no empty range between that and the next filled states.", "The remaining notes are on the crystal's structure and ground state.", "At its size, the gap in r²SCAN+rVV10 is typically 20 to 40% too narrow, by our tests, and can be under half the real one."]}, "run_times": {"this_property": ["Our DFT code, r²SCAN+rVV10 single point with density of states, 2 runs (8 atoms, 180 k-points, 1,210-point k-mesh for the density of states): 65 to 77 s each on 16 vCPUs (AMD EPYC).", "Of these, the runs added for the analysis of the shells (methods run: r²SCAN+rVV10) used 21 vCPU-minutes.", "Of these, the runs added for the analysis of the band edges (methods run: r²SCAN+rVV10) used 17 vCPU-minutes.", "A calculation may also rest on runs that weren't added for it."]}}